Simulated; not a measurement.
{"formula": "Ba2Ir4Sn3Sb", "space_group": "P-4m2", "property": "orbital make-up of the electronic states", "method": {"name": "r²SCAN, with Löwdin's projections of the states", "program": "our DFT code", "known_error": "In our tests on 61 crystals, our DFT code and VASP agreed within 0.05 eV on a centre and 1 point on a share nine times in ten, but another choice of orbitals often changes a share by 10 to 60% of itself, and typically moves a centre by 0.1 eV, or by 0.3 for an early metal's d and 0.7 for a metal's p."}, "notes": ["Our DFT code projects the states on free atoms' orbitals, made orthogonal by Löwdin's method, and our own script averages over energy, so counts and shares are approximate.", "A shell's centre is the mean energy of the middle 80% of its filled states, over all its element's atoms, and its marks are the means around their 10% and 90% points. Its count includes its share of the bonds, so a formally empty shell has one too.", "Energies are from the Fermi level, and states are counted down to −12 eV, or −17 for Ba 5p, Sn 5s, Sn 5p, Sb 5s and Sb 5p. A shell may have gaps between its marks, so its centre is a mean and needn't be a level. Weight in a distant band can pull a mark far out, and the centre too.", "Densities of states are of both spins, and are converged to about 5%, except beside narrow peaks and in dips. Those at the Fermi level are averaged over about 0.1 eV, so beside a steep edge they take in its tail.", "The rest of the states lies in shells that aren't named, such as most elements' outer s, or in no orbital, as between the atoms. Most metals' empty p shells aren't projected on, so their neighbours' counts and shares take in part of that weight.", "The empty d shell of Ba is projected on for the shares, and not for the counts.", "The d shell of Ba is wide enough to take in part of the neighbours' states, so its weight at the Fermi level can be too high.", "These states are calculated without spin–orbit coupling, which would split Ba 5p, Ir 5d, Sb 5p and Sn 5p."], "values": {"filled_shells": {"Ba 5p": {"electrons_per_atom": 6.0, "centre_eV": -13.22, "lower_mark_eV": -13.4, "upper_mark_eV": -12.0}, "Ir 5d": {"electrons_per_atom": 8.3, "centre_eV": -2.47, "lower_mark_eV": -4.3, "upper_mark_eV": -1.2}, "Sn 5s": {"electrons_per_atom": 1.5, "centre_eV": -7.86, "lower_mark_eV": -9.4, "upper_mark_eV": -2.9}, "Sn 5p": {"electrons_per_atom": 2.8, "centre_eV": -3.37, "lower_mark_eV": -6.7, "upper_mark_eV": -0.7}, "Sb 5s": {"electrons_per_atom": 1.6, "centre_eV": -9.93, "lower_mark_eV": -11.5, "upper_mark_eV": -4.4}, "Sb 5p": {"electrons_per_atom": 3.4, "centre_eV": -3.8, "lower_mark_eV": -7.0, "upper_mark_eV": -0.6}}, "states_at_the_fermi_level_per_eV_per_atom": 0.54, "mean_states_per_eV_per_atom_in_ranges_from_the_fermi_level": {"−1.5 to 0 eV": 0.57, "−0.3 to 0 eV": 0.5, "0 to 0.3 eV": 0.58, "0 to 1.5 eV": 0.52}, "shares_at_the_fermi_level_percent": {"Ir 5d": 39, "Sn 5p": 20, "Ba 5d": 19, "Sb 5p": 11, "Sn 5s": 3, "the rest": 9}, "states_at_the_fermi_level_per_eV_per_atom_of_its_element": {"Ba 5d": 0.5, "Ir 5d": 0.52, "Sn 5s": 0.052, "Sn 5p": 0.36, "Sb 5s": 0.025, "Sb 5p": 0.56}}, "structure": {"cell": {"a": 4.644, "c": 10.777}, "sites": [["Ba", "2g", 0, 0.5, 0.2467], ["Ir", "1a", 0, 0, 0], ["Ir", "1b", 0.5, 0.5, 0], ["Ir", "2g", 0, 0.5, 0.6229], ["Sn", "1c", 0.5, 0.5, 0.5], ["Sn", "2g", 0, 0.5, 0.8741], ["Sb", "1d", 0, 0, 0.5]], "relaxed_in": "r²SCAN", "starting_structure": "a calculated one from the Alexandria database"}, "ground_state": {"method": "r²SCAN", "program": "our DFT code", "energy_above_hull_meV_per_atom": 59, "magnetic_order": "none"}, "notes_on_the_results": {"notes": ["Within 1.5 eV of the Fermi level the density of states, per eV and atom and averaged over about 0.1 eV, is highest (1.01) at the lower end of that range. Within 1.5 eV of the Fermi level it is lowest (0.40) at the upper end of that range."]}, "run_times": {"this_property": ["Our DFT code, r²SCAN single point with density of states, 2 runs (10 atoms, 256 k-points, 1,176-point k-mesh for the density of states): 35 to 45 s each on 16 vCPUs (AMD EPYC).", "Of these, the runs added for the analysis of the shells (methods run: r²SCAN) used 12 vCPU-minutes.", "Of these, the runs added for the analysis of the Fermi level (methods run: r²SCAN) used 9.3 vCPU-minutes.", "A calculation may also rest on runs that weren't added for it."]}}